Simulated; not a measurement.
{"formula": "Ce2YSc3P6", "space_group": "C2/m", "property": "band gap", "method": {"name": "HSE06, without phonons or spin–orbit coupling", "program": "dft", "known_error": "In our tests HSE06 closed several narrow gaps, of up to 0.3 eV, and an optical one of 0.75 eV. A zero can also be false where the real crystal has a lower symmetry."}, "notes": ["The run keeps the crystal's symmetry, so it could miss a gap that needs orbitals or charges to order.", "The remaining notes are on the crystal's structure and ground state.", "r²SCAN leaves the 4f electron of trivalent Ce at the Fermi level, which can make an insulator a metal. A partly filled 4f shell has several states in r²SCAN, and a calculation can end in one that is up to 0.1 eV per atom above the lowest.", "r²SCAN can give a metal moments that are too large, or that the real one lacks, and can choose the wrong order."], "caution": "Some of these results are doubtful; see the notes after them.", "structure": {"cell": {"a": 6.836, "b": 11.839, "c": 6.806, "beta": 109.57}, "sites": [["Ce", "4g", 0, 0.3334, 0], ["Y", "2a", 0, 0, 0], ["Sc", "2d", 0, 0.5, 0.5], ["Sc", "4h", 0, 0.1672, 0.5], ["P", "4i", 0.24, 0, 0.7297], ["P", "8j", 0.2452, 0.335, 0.7307]], "relaxed_in": "r²SCAN", "starting_structure": "a calculated one from the Alexandria database"}, "values": {"band_gap_eV": 0.0, "sizes_of_the_largest_moments_within_atomic_spheres_μB": {"Ce": 0.97}}, "ground_state": {"method": "r²SCAN", "program": "dft", "energy_above_hull_meV_per_atom": 33, "band_gap_eV": 0.0, "magnetic_order": "ferromagnetic", "kind_of_order_is_decided_in_this_method": false}, "notes_on_the_results": {"notes": ["Neither spin has a gap at the Fermi level in HSE06.", "HSE06's run for the gap ends with other moments than the ground state's: the net moment per formula unit goes from 1.49 to 2.00 μB.", "The remaining notes are on the crystal's structure and ground state.", "The magnetic order is undecided, since the lowest states are too close to rank with confidence."]}, "run_times": {"this_property": ["HSE06 single point with band energies (12 atoms, 4×4×4 k-mesh, bands at 4 k-points, spin-polarised): 13 min on 16 vCPUs (AMD EPYC).", "PBEsol+U single point, 2 runs (12 atoms, 12 k-points, spin-polarised): 10 to 53 s each on 4 vCPUs (AMD EPYC).", "PBEsol+U search for the lowest filling of the orbitals (12 atoms, 12 k-points, spin-polarised, light settings): 29 s on 4 vCPUs (AMD EPYC).", "HSE06 single point with band energies, with its SCF unconverged, 2 runs (12 atoms, 4×4×4 k-mesh, bands at 4 k-points, spin-polarised): 80 s to 2.8 min each on 16 vCPUs (AMD EPYC).", "Together these used 4.8 vCPU-hours."]}}